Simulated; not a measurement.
{"formula": "Pb5S2I6", "space_group": "C2/m", "property": "dielectric response", "method": {"name": "r²SCAN perturbation theory for the field, and r²SCAN+rVV10 finite displacements for the vibrations, at 0 K", "program": "dft", "known_error": "In our tests of r²SCAN on salts of Pb or Bi, without spin–orbit coupling, the static permittivity was typically 17% from the measured one and up to 68% (12 crystals), and no electronic permittivity under 10 was compared with a measurement."}, "notes": ["The indices and the reflectance, at normal incidence, hold well below the gap and above the vibrations, and the polarisability is by Clausius and Mossotti's relation. A single permittivity is a mean over directions, and the single index and the reflectance follow from the mean electronic permittivity. The principal indices are listed lowest first, and the birefringence is their spread.", "Tensors have x along a and y in the plane of a and b, and a Born tensor is that of the atom at its site's listed position, with a row for each direction of the field. An element's sites are numbered in the structure's order.", "The listed frequencies are harmonic, at Γ and transverse, with each degenerate set given once. Stability away from Γ wasn't calculated.", "The remaining notes are on the crystal's structure and ground state.", "Without spin–orbit coupling, the gap in r²SCAN+rVV10 of a halide of Tl or Pb is typically about 10% too narrow.", "With spin–orbit coupling a gap in r²SCAN+rVV10 is usually too narrow, so it needn't be nearer the real one than the gap without."], "structure": {"cell": {"a": 14.4, "b": 4.451, "c": 14.642, "beta": 98.04}, "sites": [["Pb", "2a", 0, 0, 0], ["Pb", "4i", 0.127, 0, 0.4637], ["Pb", "4i", 0.216, 0, 0.7606], ["S", "4i", 0.281, 0, 0.5951], ["I", "4i", 0.1193, 0, 0.2036], ["I", "4i", 0.3633, 0, 0.0645], ["I", "4i", 0.4268, 0, 0.3557]], "relaxed_in": "r²SCAN+rVV10", "starting_structure": "a measured one from the Crystallography Open Database"}, "values": {"static_permittivity": 23.9, "electronic_permittivity": 6.99, "ionic_permittivity": 16.9, "refractive_index": 2.64, "principal_refractive_indices": [2.558, 2.617, 2.754], "birefringence": 0.195, "reflectance_below_the_gap": 0.204, "electronic_polarisability_Å3_per_formula_unit": 73.9, "static_permittivity_tensor": [[16.6, 0, 0.7], [0, 31.7, 0], [0.7, 0, 23.4]], "electronic_permittivity_tensor": [[6.59, 0, 0.11], [0, 7.58, 0], [0.11, 0, 6.81]], "born_charges_e": [{"site": "Pb1", "mean": 4.03, "tensor": [[3.69, 0, 0.9], [0, 4.09, 0], [-0.23, 0, 4.29]]}, {"site": "Pb2", "mean": 3.13, "tensor": [[2.84, 0, 0.33], [0, 3.96, 0], [0.24, 0, 2.6]]}, {"site": "Pb3", "mean": 3.68, "tensor": [[3.22, 0, -0.56], [0, 3.95, 0], [0.11, 0, 3.86]]}, {"site": "S", "mean": -2.76, "tensor": [[-2.47, 0, 0.4], [0, -2.81, 0], [0.36, 0, -3.01]]}, {"site": "I1", "mean": -1.97, "tensor": [[-1.88, 0, -0.99], [0, -1.78, 0], [-1.22, 0, -2.24]]}, {"site": "I2", "mean": -2.03, "tensor": [[-1.86, 0, 0.92], [0, -2.62, 0], [1.18, 0, -1.62]]}, {"site": "I3", "mean": -2.06, "tensor": [[-1.69, 0, -0.55], [0, -2.74, 0], [-0.55, 0, -1.73]]}], "infrared_active_frequencies_cm-1": [23, 24, 34, 37, 45, 45, 52, 60, 63, 70, 71, 81, 83, 90, 102, 199, 236, 266], "permittivity_that_each_adds": [0.26, 0.27, 0.03, 2.23, 0.12, 1.24, 5.98, 0.8, 1.27, 0.0, 2.02, 0.04, 0.78, 0.37, 0.42, 0.48, 0.22, 0.33], "other_optical_frequencies_cm-1": [25, 28, 40, 40, 44, 58, 59, 63, 72, 75, 82, 84, 91, 102, 107, 216, 227, 286], "highest_polar_longitudinal_frequency_cm-1": 287}, "ground_state": {"method": "r²SCAN+rVV10", "program": "dft", "energy_above_hull_meV_per_atom": 0, "magnetic_order": "none"}, "notes_on_the_results": {"notes": ["Of the 16.9 that the ions add to the mean permittivity, 5.98 comes from the vibration at 52 cm⁻¹ (kinetic energy 66% I and 34% Pb), 2.23 from that at 37 cm⁻¹ (53% I and 46% Pb) and 2.02 from that at 71 cm⁻¹ (73% I and 27% Pb). The lowest vibration that adds 0.1 or more is at 23 cm⁻¹ (61% Pb and 37% I), and adds 0.26. The polar vibrations' mean frequency, weighted by what each adds and taken over inverse squares, is 50 cm⁻¹.", "The lowest optical vibration's kinetic energy is 61% Pb and 37% I, and the highest one's 95% S.", "The structure's symmetry forbids piezoelectricity."]}, "run_times": {"this_property": ["r²SCAN+rVV10 finite-difference Γ-point phonons with their ground state (13 atoms, 40 k-points): 1.9 min on 16 vCPUs (AMD EPYC).", "r²SCAN DFPT permittivity and Born charges with their ground state (13 atoms, 40 k-points, further k-points of its own for the field's response): 62 s on 16 vCPUs (Intel Xeon).", "Together these used 47 vCPU-minutes."]}}